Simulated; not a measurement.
{"material": "amorphous SiO₂/largely crystalline HfO₂ with an oxide layer of 50% Li and 50% Ti", "family": "dipole layers between amorphous silica and largely crystalline hafnia", "design": {"dopant": "Li", "codopant": "Ti", "share": 50}, "added_cations_1e14_per_cm2": {"Li": 3.63, "Ti": 3.63}, "method": "Learned potentials made this structure. NEP89 quenched the two films, and PET-MAD relaxed them, and then, with every mass set to 25 u, melted the middle of the stack at 5000 K, held it at 3200 K for 4.5 ps, cooled it to 1400 K in 9 ps and then to 100 K, and relaxed it. r²SCAN at 500 eV (PAW, Γ point, dipole correction) then relaxed it for up to 12 steps, towards 0.12 eV/Å. Atoms tagged 0 stayed where the potentials put them, and those tagged 2 moved as one body. The undoped stacks' and crystalline oxides' values were calculated beforehand in the DFT code, with the same PAW files. A threshold shift is the vacuum step of a blank, which is the same stack with a layer of HfO₂, less this stack's.", "check_against_measurements": "This method missed its check: for six elements, differences between mean shifts were 0.32 V off, where 0.25 was allowed and predicting no change gives 0.44. That supports a large change's direction, and not its size. The other quantities are unchecked. No measured shift was compared for Li. Measured with Ti alone, in other stacks: about +0.25 V for 1 nm of its oxide (Maeng et al., Applied Physics Letters 96, 082905, 2010).", "limits": "There is no silicon channel, gate metal or fixed charge, and the layer was put at the interface by hand. The potentials have no explicit long-range electrostatics. PET-MAD's energies favour large dipoles more than r²SCAN's do, so it probably exaggerates differences between layers. The slab's free faces can set its gap. The melt's height is fixed by an assumed volume for each oxide, which the added thickness mostly repeats.", "note": "This is one small glass. Its step scatters from glass to glass by 0.6 to 1.2 V, depending on the layer, so only the mean of many is a prediction. A state's shares are as the DFT code divides it among the atoms, and another division would give other shares.", "zero_of_the_shifts": "The blank only adds HfO₂ to HfO₂, which should shift nothing, yet its vacuum step lies 0.26 ± 0.05 V from that of the stack with no layer, for an unknown cause. So the zero of these shifts is unsure by about that much, and those from the blank were mostly more negative than the measured ones.", "threshold_shift_of_all_cells_V": {"mean": -0.652, "standard_error": 0.075, "cells": 128, "mean_from_the_stack_with_no_layer": -0.387}, "r2SCAN": {"vacuum_step_hafnia_less_silica_eV": -2.009, "slab_gap_eV": 2.808, "highest_filled_state_shares": {"O": 0.95, "Si": 0.04, "Hf": 0.0, "Li": 0.0, "Ti": 0.0}, "lowest_empty_state_shares": {"O": 0.17, "Si": 0.01, "Hf": 0.02, "Li": 0.0, "Ti": 0.8}, "threshold_shift_V": 0.425, "largest_force_left_eV_per_angstrom": 0.054, "dopants": {"Li": {"effective_coordination_number": 3.34, "oxygen_bond_angstrom": 1.997, "share_of_its_oxygens_on_Si": 0.27, "share_of_its_oxygens_on_Hf": 0.55}, "Ti": {"effective_coordination_number": 3.95, "oxygen_bond_angstrom": 1.849, "share_of_its_oxygens_on_Si": 0.41, "share_of_its_oxygens_on_Hf": 0.47}}, "Si_O_Si_bridges": 44, "oxygens_on_one_Si": 9, "O_O_bonds": 0}, "structure_from_the_learned_potentials": {"cell_angstrom": [10.5, 10.5, 28.0], "elements": "O O Si O O O O Si O O O Si O O O Si O Si Si O O O O O O O Si O Si Si O O O Si O O Si O Si O Si O O O O Si O O Si O Si O O O O Si O O Si O O Si Si O O Si Si O Si Si O O O Hf O Hf O Hf Hf Hf Hf Hf O O O O O Hf O O O O O O O Hf O Hf O Hf O Hf O O Hf O Hf O Hf O O O Hf O O O O Hf O O O O O Hf O Hf Hf O O O Hf O Hf O O O O Hf O Hf O O O O Li Ti O O Ti O Ti O O Li O Li O Li O O Ti O", "tags": "011101100111100111110100110110010101000001100110000011000111101100001101111222121222221211121211222122211122121111222122121211211211111122222121111111111111111111", "positions_angstrom": [[8.967, 6.445, 8.177], [9.753, 10.208, 12.618], [0.953, 1.941, 10.753], [4.942, 6.594, 9.874], [9.405, 0.626, 8.063], [0.211, 4.472, 12.479], [9.189, 4.922, 10.319], [9.169, 3.607, 6.308], [5.308, 5.463, 5.35], [5.83, 3.466, 13.216], [7.437, 1.254, 12.707], [6.84, 8.144, 11.368], [3.72, 7.901, 11.864], [7.286, 8.563, 7.941], [1.901, 3.538, 7.59], [9.306, 10.038, 15.597], [8.318, 0.089, 10.441], [1.998, 4.322, 8.986], [9.62, 10.387, 9.469], [3.106, 9.334, 9.73], [4.008, 9.13, 7.43], [3.59, 4.688, 9.101], [6.119, 5.39, 7.782], [0.86, 5.498, 8.851], [4.29, 0.208, 11.626], [8.286, 3.745, 12.668], [3.455, 10.267, 8.426], [7.288, 2.391, 15.02], [4.161, 9.217, 10.944], [6.698, 5.622, 6.23], [3.082, 10.198, 5.268], [0.448, 0.462, 10.143], [2.336, 0.606, 7.602], [8.262, 0.013, 12.058], [7.866, 4.524, 5.883], [9.818, 2.466, 10.927], [9.377, 0.523, 6.436], [7.292, 7.122, 5.875], [1.704, 3.716, 5.988], [3.676, 7.601, 5.134], [1.979, 0.696, 6.007], [4.044, 4.613, 15.677], [6.108, 6.924, 12.178], [3.804, 6.419, 7.314], [4.608, 0.813, 8.948], [4.474, 3.617, 12.368], [4.776, 2.745, 11.002], [8.884, 2.026, 5.984], [8.414, 7.812, 8.852], [9.402, 3.874, 7.894], [4.685, 5.792, 8.505], [0.396, 0.261, 5.859], [2.534, 1.454, 10.362], [3.218, 3.084, 13.213], [2.661, 4.949, 5.425], [9.754, 5.168, 8.798], [0.123, 4.007, 5.626], [1.419, 3.475, 10.21], [7.269, 2.728, 13.399], [4.137, 5.176, 12.015], [7.84, 7.484, 10.316], [7.172, 8.71, 6.307], [9.491, 3.908, 11.561], [1.104, 1.896, 12.493], [8.358, 9.813, 5.938], [4.127, 9.036, 5.813], [3.829, 6.07, 5.732], [2.122, 2.226, 5.431], [4.686, 6.571, 11.484], [4.098, 1.4, 10.436], [5.762, 9.239, 5.641], [9.689, 8.799, 9.09], [2.022, 7.191, 17.082], [7.539, 3.267, 17.492], [5.924, 4.568, 17.258], [3.951, 9.458, 21.331], [0.449, 5.577, 22.811], [2.198, 1.622, 22.434], [3.956, 8.398, 17.289], [7.446, 4.214, 21.341], [5.736, 5.9, 18.755], [2.199, 6.874, 22.439], [9.189, 5.625, 20.859], [7.451, 8.022, 22.866], [9.186, 0.374, 20.848], [0.448, 8.02, 22.861], [3.998, 9.718, 19.14], [0.448, 4.211, 21.336], [7.42, 7.023, 19.065], [9.214, 9.963, 17.29], [0.478, 9.762, 19.129], [5.701, 8.344, 21.05], [5.708, 1.999, 17.038], [2.198, 5.624, 20.855], [0.443, 4.48, 19.138], [0.439, 8.48, 17.449], [7.446, 2.769, 22.863], [7.448, 9.46, 21.331], [9.195, 3.098, 21.047], [9.199, 5.883, 18.738], [9.198, 8.344, 21.047], [0.447, 9.459, 21.332], [7.443, 0.327, 22.805], [5.672, 9.891, 17.099], [7.432, 8.483, 17.6], [0.422, 7.04, 19.004], [9.194, 1.624, 22.433], [5.697, 3.098, 21.049], [2.291, 0.65, 18.68], [5.7, 5.626, 20.857], [3.995, 1.803, 18.929], [5.845, 7.302, 17.12], [0.44, 3.235, 17.215], [7.397, 9.733, 19.178], [3.95, 0.324, 22.804], [2.2, 3.095, 21.044], [0.449, 2.768, 22.856], [9.286, 0.798, 18.802], [5.696, 0.375, 20.845], [3.949, 8.019, 22.861], [7.423, 1.782, 18.932], [2.199, 8.345, 21.047], [7.509, 4.464, 19.206], [5.7, 6.873, 22.444], [9.206, 2.098, 17.208], [3.963, 3.362, 17.367], [5.696, 1.62, 22.434], [9.123, 7.404, 17.293], [3.945, 4.483, 19.098], [0.44, 0.327, 22.804], [5.649, 0.647, 18.766], [7.691, 9.899, 15.366], [2.084, 5.892, 18.793], [1.927, 5.597, 14.156], [0.741, 3.307, 15.169], [0.571, 1.799, 18.806], [7.445, 5.578, 22.821], [9.197, 6.875, 22.443], [3.945, 2.767, 22.863], [3.949, 4.211, 21.338], [2.196, 0.372, 20.851], [2.314, 9.767, 17.14], [3.948, 5.577, 22.813], [2.152, 10.24, 13.962], [2.929, 8.451, 13.854], [1.442, 3.836, 13.62], [2.383, 2.047, 17.016], [4.812, 0.633, 14.708], [0.591, 0.485, 13.554], [3.81, 7.478, 15.404], [6.237, 0.776, 15.572], [9.182, 4.572, 17.182], [3.923, 6.99, 18.749], [3.531, 0.966, 13.272], [10.033, 0.859, 15.028], [2.731, 0.501, 15.656], [10.386, 8.843, 15.464], [5.549, 5.801, 15.717], [5.695, 8.944, 10.532], [7.456, 9.151, 12.446], [2.784, 5.907, 15.645], [2.093, 4.661, 17.18]]}, "structure_after_r2SCAN": {"cell_angstrom": [10.5, 10.5, 28.0], "elements": "O O Si O O O O Si O O O Si O O O Si O Si Si O O O O O O O Si O Si Si O O O Si O O Si O Si O Si O O O O Si O O Si O Si O O O O Si O O Si O O Si Si O O Si Si O Si Si O O O Hf O Hf O Hf Hf Hf Hf Hf O O O O O Hf O O O O O O O Hf O Hf O Hf O Hf O O Hf O Hf O Hf O O O Hf O O O O Hf O O O O O Hf O Hf Hf O O O Hf O Hf O O O O Hf O Hf O O O O Li Ti O O Ti O Ti O O Li O Li O Li O O Ti O", "tags": "011101100111100111110100110110010101000001100110000011000111101100001101111222121222221211121211222122211122121111222122121211211211111122222121111111111111111111", "positions_angstrom": [[8.967, 6.445, 8.177], [9.94, 10.103, 12.612], [1.017, 1.941, 10.732], [4.986, 6.588, 9.874], [9.405, 0.626, 8.063], [0.367, 4.489, 12.466], [9.246, 4.917, 10.334], [9.169, 3.607, 6.308], [5.308, 5.463, 5.35], [6.015, 3.334, 13.215], [7.692, 1.209, 12.83], [6.923, 8.151, 11.394], [3.816, 7.883, 11.863], [7.286, 8.563, 7.941], [1.901, 3.538, 7.59], [9.729, 9.989, 15.502], [8.421, 0.084, 10.488], [2.005, 4.336, 8.972], [9.674, 10.382, 9.452], [3.153, 9.323, 9.744], [4.008, 9.13, 7.43], [3.592, 4.702, 9.113], [6.119, 5.39, 7.782], [0.86, 5.498, 8.851], [4.382, 0.199, 11.597], [8.441, 3.794, 12.69], [3.455, 10.267, 8.426], [7.637, 2.443, 15.044], [4.24, 9.203, 10.928], [6.698, 5.622, 6.23], [3.082, 10.198, 5.268], [0.516, 0.471, 10.098], [2.336, 0.606, 7.602], [8.446, -0.042, 12.098], [7.866, 4.524, 5.883], [9.895, 2.456, 10.971], [9.377, 0.523, 6.436], [7.292, 7.122, 5.875], [1.704, 3.716, 5.988], [3.676, 7.601, 5.134], [1.979, 0.696, 6.007], [4.478, 4.627, 15.541], [6.195, 6.932, 12.199], [3.804, 6.419, 7.314], [4.608, 0.813, 8.948], [4.675, 3.564, 12.353], [4.916, 2.72, 10.966], [8.884, 2.026, 5.984], [8.414, 7.812, 8.852], [9.402, 3.874, 7.894], [4.685, 5.792, 8.505], [0.396, 0.261, 5.859], [2.604, 1.474, 10.378], [3.418, 3.008, 13.184], [2.661, 4.949, 5.425], [9.754, 5.168, 8.798], [0.123, 4.007, 5.626], [1.448, 3.473, 10.191], [7.504, 2.723, 13.423], [4.341, 5.127, 12.034], [7.897, 7.478, 10.332], [7.172, 8.71, 6.307], [9.63, 3.928, 11.566], [1.236, 1.902, 12.463], [8.358, 9.813, 5.938], [4.127, 9.036, 5.813], [3.829, 6.07, 5.732], [2.122, 2.226, 5.431], [4.789, 6.554, 11.487], [4.164, 1.401, 10.429], [5.762, 9.239, 5.641], [9.703, 8.796, 9.071], [2.48, 7.187, 16.97], [7.983, 3.244, 17.315], [6.382, 4.565, 17.102], [4.427, 9.444, 21.196], [0.925, 5.563, 22.676], [2.674, 1.607, 22.3], [4.4, 8.376, 17.15], [7.922, 4.2, 21.206], [6.203, 5.881, 18.611], [2.675, 6.86, 22.304], [9.665, 5.61, 20.725], [7.927, 8.008, 22.731], [9.663, 0.359, 20.713], [0.925, 8.005, 22.727], [4.458, 9.707, 19.015], [0.924, 4.197, 21.202], [7.873, 7.016, 18.927], [9.701, 9.96, 17.186], [0.948, 9.754, 19.014], [6.178, 8.329, 20.916], [6.094, 1.971, 16.935], [2.674, 5.609, 20.721], [0.909, 4.474, 19.014], [0.9, 8.474, 17.344], [7.922, 2.755, 22.729], [7.924, 9.446, 21.197], [9.671, 3.083, 20.913], [9.644, 5.881, 18.602], [9.674, 8.33, 20.913], [0.924, 9.445, 21.198], [7.919, 0.313, 22.671], [6.101, 9.885, 16.98], [7.883, 8.481, 17.461], [0.881, 7.033, 18.882], [9.67, 1.609, 22.299], [6.173, 3.083, 20.915], [2.75, 0.647, 18.558], [6.176, 5.612, 20.723], [4.435, 1.804, 18.839], [6.289, 7.301, 16.986], [0.884, 3.243, 17.151], [7.862, 9.726, 19.042], [4.426, 0.31, 22.67], [2.676, 3.08, 20.91], [0.925, 2.753, 22.722], [9.738, 0.802, 18.682], [6.172, 0.36, 20.711], [4.425, 8.004, 22.727], [7.862, 1.773, 18.77], [2.675, 8.33, 20.912], [7.962, 4.455, 19.065], [6.176, 6.859, 22.309], [9.677, 2.099, 17.107], [4.408, 3.358, 17.231], [6.172, 1.606, 22.3], [9.58, 7.407, 17.179], [4.419, 4.474, 18.963], [0.916, 0.312, 22.669], [6.085, 0.647, 18.648], [8.112, 9.815, 15.34], [2.552, 5.891, 18.665], [2.27, 5.571, 14.062], [1.081, 3.309, 15.11], [1.034, 1.794, 18.714], [7.921, 5.563, 22.687], [9.673, 6.86, 22.309], [4.421, 2.752, 22.729], [4.425, 4.196, 21.204], [2.672, 0.357, 20.717], [2.764, 9.761, 17.018], [4.424, 5.562, 22.678], [2.468, 10.24, 13.854], [3.197, 8.442, 13.784], [1.669, 3.834, 13.537], [2.831, 2.041, 16.898], [5.16, 0.593, 14.658], [0.871, 0.41, 13.432], [4.218, 7.476, 15.262], [6.605, 0.716, 15.492], [9.635, 4.571, 17.061], [4.382, 6.981, 18.618], [3.845, 0.95, 13.259], [10.401, 0.838, 14.935], [3.041, 0.506, 15.554], [10.833, 8.822, 15.347], [5.99, 5.843, 15.559], [5.781, 8.938, 10.544], [7.563, 9.14, 12.476], [3.2, 5.894, 15.507], [2.555, 4.656, 17.056]]}, "run_times": ["melt and quench of 2 cells with the learned potential PET-MAD, 64 runs (162 atoms): 2,114 to 5,623 s each on 4 vCPUs (AMD EPYC, Intel Xeon).", "r²SCAN relaxation, 128 runs (162 atoms): 72 to 1,006 s each on 16 vCPUs (AMD EPYC, Intel Xeon).", "HSE06 single point, 4 runs (162 atoms): 407 to 1,090 s each on 16 vCPUs (AMD EPYC, Intel Xeon)."]}